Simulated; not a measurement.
{"title": "A matched pair for the selective deposition of Mo: MoCl₅, with Si(nPr)(OMe)₃ as the inhibitor, on Mo(110) and on AlN", "precursor": "MoCl₅ [molybdenum pentachloride]", "inhibitor": "Si(nPr)(OMe)₃ [trimethoxy(propyl)silane]", "co-reactant": "H₂ [hydrogen]", "series": ["Selective deposition: MoCl₅ [molybdenum pentachloride], after each inhibitor, on two surfaces. The first is bare Mo(110), and the second is AlN(0001), with NH₂ on three in four of the top Al atoms and NH₃ on the rest", "Selective deposition: MoCl₅ [molybdenum pentachloride], after Si(nPr)(OMe)₃ [trimethoxy(propyl)silane], on two surfaces. The first is bare Mo(110), and the second is each member in turn"], "method": "Plane-wave PAW DFT, on periodic slabs. Learned potentials quenched any glass and proposed the poses and paths, and r²SCAN+rVV10 refined the lowest, so it gives the structures, bond lengths and charges. The other functionals' energies are single points on those structures, with hybrids only where the slab has a gap. A lower pose or path may exist, and only a few sorts of first reaction were searched. On a layer those were up to three sorts at what is left of the surface, and one attack on the inhibitor.", "known_errors": "Such calculations failed our test of whether they predict a measured selectivity. A kinetic rule, which we fixed beforehand, turned their energies into a call of growth on one surface, on the other, or with no selectivity. It was right for 22 of 50 published cases (44%), where always saying “no selectivity” is right for 25. Of the 25 selective cases it got 6 and had 3 backwards, and it called 9 of the other 25 selective. Where all the functionals agreed it was right for 19 of 38. On 24 further cases it got 11, as does that same guess. This tests the slabs, the energies and that rule together, and says nothing of any one energy's accuracy. The simpler comparisons of rates that are given here weren't tested themselves, and neither they nor the methods' agreement should be read as a forecast of whether or where a film grows. Each surface is one small, ideal patch, which is taken to stay as it is. A rate is that of the most reactive site that was found, however scarce, so a face with few such sites can seem as reactive as one with many. Steps, grain boundaries, dirt, later reactions, the precursor's decomposition in the gas and the growth of nuclei are left out, so a ratio of first steps' rates isn't a film's selectivity. This method's transition states missed our check against measurements: r²SCAN+rVV10 put 18 of 19, mostly of small molecules on silicon and metals, lower against the gas than experiments do, and was off by 0.38 eV on average (76% of their mean size, or 3.7 decades in a rate at 250 °C), and rev-vdW-DF2 by 0.30 eV (59%). A second check judged r²SCAN+rVV10's mean errors by pass marks that we fixed beforehand. Its measurements are mostly of small molecules, and its desorptions mostly of weakly bound ones, near 200 K. The 55 free-energy barriers to desorption from metals were 22% off, mostly too high, which passes, but is no better than guessing one value for all (rev-vdW-DF2 was 30% off, mostly too low, and misses). Without Au and Ag r²SCAN+rVV10's error is 32%, which would miss. The 31 on bare oxides and graphite were 18% off, which passes (rev-vdW-DF2 was 29% off, and misses). The 20 prefactors of desorption were 1.5 decades off, mostly too high, which only just passes, but is no better than guessing one value for all. The 16 free-energy barriers to a first reaction on metals were 26% off, mostly too low, which misses (rev-vdW-DF2 was 26% off, mostly too low, and misses). The 14 free-energy barriers to a layer's decomposition on metals were 51% off, mostly too high, which misses, and is no better than guessing one value for all (rev-vdW-DF2 was 50% off, and misses). The worst was four times too high, in a perfect layer that left its fragments no free site, and 3 more layers gave no value. The 10 chances that a precursor reacts at a collision were 4.2 decades off, too high in 8, which misses, and is no better than guessing one value for all (rev-vdW-DF2 was 4.0 decades off, too high in 8, and misses). About half of those references are our estimates from the dose that saturates a face, whereas the calculation is for its best site. The 12 chances that H₂ or CH₄ reacts at a collision with a metal were 1.6 decades off, too high in 12, which passes (rev-vdW-DF2 was 1.0 decades off, too high in 10, and passes). The 43 full layers' densities were 27% off, which misses. On metals the outcome was right for 42 of 43 molecules that react on heating, and 18 of 27 that leave whole, which misses. Another 5 of its slowest cases hadn't ended. No rate was checked for a precursor of Mo, Ru or Hf, on a native oxide, or for any precursor on a layer.", "definitions": "Energies are electronic ones, in eV, with no zero-point term. A binding energy, a top and a reaction energy count from the surface and the molecule apart, and are negative where they lie lower. A reaction's top is its highest saddle, or what stands in for one, and its products may lie higher still. Its barrier is that top above the whole molecule's bound state, as it's given. No barrier was searched between that state and the gas or a path's start, so the desorption barrier is taken as the binding's size. A reaction's values are those of the site where its path was followed, and its product may lie lower at another. A table of the fastest reaction's rates takes each method's own fastest at each temperature. Where an earlier saddle is given, though, it does lie between the gas and the bound state, and the top is the highest after it. But on a layer each reaction's way in from the gas was followed too, and gives the top where it's the harder step. A layer's loss counts from the intact layer, with any co-reactant apart. It's that of one of the better-held molecules, so a weaker one may go sooner, and the last ones later. A method that has no value for it is given r²SCAN+rVV10's in the fates. Those and the uptakes are a freshly dosed layer's, before any co-reactant. A star marks what is bound to the surface, and ·H a molecule or ligand that has taken up a hydrogen.", "rates": {"about": "Rates are by transition-state theory, from each named method's energies on r²SCAN+rVV10's structures, with a value for each temperature. The spread is the range of the methods' logarithms. rev-vdW-DF2 and optB88-vdW are close kin, so their agreement shows little. Gases are ideal, with their translation, rigid rotation, symmetry number and spin. Calculated vibrations are r²SCAN+rVV10's harmonic ones, of the whole molecule and of the surface's light atoms that it engages. A small imaginary one counts as real, and any under 50 cm⁻¹ is raised to that. Vibrations from the clean face are r²SCAN+rVV10's harmonic ones for the same sort of state without the inhibitor, so they leave out any entropy that crowding takes. Estimated vibrations come from a rule of ours, which turns a gas's rigid motions into soft vibrations and is fitted to calculated ones, so their prefactors are only typical ones. On 919 calculated states, most of them outside that fit, it misses the free energy's thermal part by 12% on average (about 13-fold in a rate at 280 °C), and by far more with bulky ligands, so it's shifted to match a like calculated state where there is one. Every site is taken to cover 0.2 nm², to match the calculated one, to ignore its neighbours and to trap each molecule that strikes it while it's empty. Desorption follows from that by detailed balance. Where an earlier saddle lies between the gas and the bound molecule, desorption has to cross that too. “At once” marks a constant over kT/h, about 10¹³ s⁻¹, where this theory fails and no spread is given. A reaction's rate is how fast an unreacted site is converted for good, if that were its only reaction. A product can fall back until its by-product leaves, or until a further step uses it up, which is assumed to take a second. Only the time that a site spends unreacted is counted, so a rate can exceed that step's. A reaction with no barrier, whose product lies below the bound molecule, is taken straight from the gas, with no wait as that molecule, so its rate is an upper limit. A layer's group that leaves as a molecule counts as lost only once it's in the gas. An H atom that splits off an arriving molecule on a metal is assumed not to return. The rate includes the wait for a molecule, so it can't exceed the collisions, and methods that all reach that limit may still differ on the barrier. Tunnelling, other conformers and a weakly bound molecule's free gliding are left out, so the spread isn't the whole error. These are single steps on an ideal face, and not rates of growth.", "celsius": [250, 400, 550], "pressures_Pa": {"precursor": 10, "inhibitor": 100, "co-reactant": 100}}, "surfaces": {"Mo(110)": {"is": "bare Mo(110)", "work_function_eV": {"r²SCAN+rVV10": 4.74}}, "AlN": {"is": "AlN(0001), with NH₂ on three in four of the top Al atoms and NH₃ on the rest", "note": "The slab is undoped, so the field of the crystal's spontaneous polarisation isn't screened by carriers. Its lowest empty level lies at its back, which narrows its gap and can take an adsorbate's electron.", "slab's_band_edges_from_the_vacuum_eV": {"r²SCAN+rVV10": {"highest_filled": -5.23, "lowest_empty": -2.35}, "HSE06-D3(BJ)": {"highest_filled": -5.87, "lowest_empty": -2.41}}}}, "precursor_on_the_clean_surfaces": {"Mo(110)": {"cell": "1.12 nm², 64 atoms before the gas, 3×3 k-points and 510 eV", "doubts": ["Some of these results are doubtful; see the notes after them."], "whole_molecule": {"held_by": "4 bonds between its Mo and the face's Mo and 8 bonds between its Cl and the face's Mo", "shortest_distances_Å": {"its Mo to the face's Mo": 2.58, "its Cl to the face's Mo": 2.41}, "its_most_stretched_bond": "Mo–Cl, by 16%", "bader_charge_of_the_bound_molecule_e": -1.8, "binding_energy_eV": {"r²SCAN+rVV10": -6.78, "rev-vdW-DF2": -6.31, "optB88-vdW": -6.23, "spread": "0.55 eV (8%)"}, "vibrations": "calculated", "desorption": {"log10_prefactor_per_second_at_400_C": 17.4, "log10_rate_constant_per_second": {"r²SCAN+rVV10": [-46.6, -32.3, -23.3], "rev-vdW-DF2": [-42.0, -28.8, -20.4], "optB88-vdW": [-41.3, -28.2, -19.9], "spread": [5.3, 4.1, 3.4]}}}, "fastest_reaction_by_r²SCAN+rVV10_at_400_C": {"equation": "MoCl₅ → MoCl₄* + Cl*", "doubts": ["Some of these results are doubtful; see the notes after them."], "sort": "scission of its Mo–Cl bond", "bader_charge_of_the_gas's_atoms_at_its_end_e": -2.19, "reaction_energy_eV": {"r²SCAN+rVV10": -7.56, "rev-vdW-DF2": -6.98, "optB88-vdW": -6.85, "spread": "0.71 eV (9%)"}, "vibrations": "calculated", "notes_on_the_results": {"doubts": ["No barrier was found on the path to its product, so its rate is an upper limit."]}}, "notes_on_the_results": {"doubts": ["The search for poses also met a reacted state (MoCl₅ → MoCl₃* + Cl* + Cl*) at about -7.7 eV in r²SCAN+rVV10, below the bound molecule and every product on the surface that is given. No path to it is given, so the molecule may be held more firmly than these values and rates suggest."]}}, "AlN": {"cell": "1.00 nm², 144 atoms before the gas, 1×1 k-points and 510 eV", "doubts": ["Some of these results are doubtful; see the notes after them."], "whole_molecule": {"held_by": "1 bond between its Mo and the face's N and 9 hydrogen bonds between its Cl and the face's H", "shortest_distances_Å": {"its Mo to the face's N": 1.83, "its Cl to the face's H": 1.93}, "its_most_stretched_bond": "Mo–Cl, by 9%", "bader_charge_of_the_bound_molecule_e": -0.87, "binding_energy_eV": {"r²SCAN+rVV10": -1.38, "rev-vdW-DF2": -1.12, "optB88-vdW": -1.27, "HSE06-D3(BJ)": -1.76, "spread": "0.64 eV (46%)"}, "vibrations": "calculated"}, "fastest_reaction_by_r²SCAN+rVV10_at_400_C": {"equation": "N–H* + MoCl₅ → N–MoCl₄* + HCl", "doubts": ["Some of these results are doubtful; see the notes after them."], "sort": "exchange of its Cl with the face's N–H", "lengths_at_its_top_Å": {"N–H, parting": 1.05, "Mo–Cl, parting": 2.37, "Mo–N, forming": 1.94}, "top_eV": {"r²SCAN+rVV10": -0.69, "optB88-vdW": -0.65, "HSE06-D3(BJ)": -0.9}, "reaction_energy_with_the_by_product_in_the_gas_eV": {"r²SCAN+rVV10": -1.78, "rev-vdW-DF2": -1.54, "optB88-vdW": -1.69, "HSE06-D3(BJ)": -2.24, "spread": "0.70 eV (39%)"}, "desorption_barrier_of_the_by_product_eV": {"r²SCAN+rVV10": 0.43, "rev-vdW-DF2": 0.4, "optB88-vdW": 0.47, "HSE06-D3(BJ)": 0.43, "spread": "0.07 eV (16%)"}, "vibrations": "calculated", "log10_prefactor_per_second_at_400_C": 13.7, "notes_on_the_results": {"doubts": ["Its path starts from a form in which a proton has moved. The one way there that DFT traced has a saddle above the rest of its path, at about -0.19 eV in r²SCAN+rVV10. The bound molecule lies behind that too, so it counts in the rate from the gas, but not in the barrier from there. Another way might be lower."]}}, "other_reactions": [{"equation": "MoCl₅ → MoCl₄(NH)* + Cl*, with what it took from the face in brackets", "doubts": ["Some of these results are doubtful; see the notes after them."], "r²SCAN+rVV10": {"top_eV": 0.22, "reaction_energy_eV": -2.83}, "notes_on_the_results": {"doubts": ["Its reaction energy is that of a lower form of the product, to which no way was calculated."]}}], "notes_on_the_results": {"doubts": ["2 of the face's protons moved to, or well towards, another atom under the bound molecule. The binding includes that, and no barrier to it was searched for."]}}}, "inhibitor_on_the_clean_surfaces": {"Mo(110)": {"cell": "1.12 nm², 64 atoms before the gas, 3×3 k-points and 540 eV", "doubts": ["Some of these results are doubtful; see the notes after them."], "whole_molecule": {"held_by": "2 bonds between its Si and the face's Mo and 4 bonds between its O and the face's Mo", "shortest_distances_Å": {"its Si to the face's Mo": 2.6, "its O to the face's Mo": 2.15}, "its_most_stretched_bond": "Si–O, by 22%", "bader_charge_of_the_bound_molecule_e": -0.93, "binding_energy_eV": {"r²SCAN+rVV10": -2.03, "rev-vdW-DF2": -1.76, "optB88-vdW": -1.78, "spread": "0.27 eV (13%)"}, "vibrations": "calculated", "desorption": {"log10_prefactor_per_second_at_400_C": 21.2, "log10_rate_constant_per_second": {"r²SCAN+rVV10": [2.4, 6.6, 9.3], "rev-vdW-DF2": [5.0, 8.6, 10.9], "optB88-vdW": [4.8, 8.5, 10.8], "spread": [2.6, 2.0, 1.6]}}}, "fastest_reaction_by_r²SCAN+rVV10_at_400_C": {"equation": "Si(nPr)(OMe)₃ → SiC₅H₁₃O₂* + CH₂O* + H*, in which further bonds part too", "doubts": ["Some of these results are doubtful; see the notes after them."], "sort": "scission of one of its C–H bonds", "lengths_at_its_top_Å": {"C–H, parting": 1.49}, "bader_charge_of_the_gas's_atoms_at_its_end_e": -1.97, "barrier_eV": {"r²SCAN+rVV10": 0.44, "rev-vdW-DF2": 0.41, "optB88-vdW": 0.47, "spread": "0.06 eV (14%)"}, "top_eV": {"r²SCAN+rVV10": -1.59, "rev-vdW-DF2": -1.36, "optB88-vdW": -1.31, "spread": "0.28 eV (18%)"}, "reaction_energy_eV": {"r²SCAN+rVV10": -3.41, "rev-vdW-DF2": -3.03, "optB88-vdW": -2.95, "spread": "0.46 eV (13%)"}, "vibrations": "calculated and estimated", "log10_prefactor_per_second_at_400_C": 13.3, "notes_on_the_results": {"doubts": ["Bonds other than its own changed too, and the energies include that.", "Its reaction energy is that of a lower form of the product, to which no way was calculated."]}}, "log10_rate_of_the_fastest_reaction_per_site_per_second": {"r²SCAN+rVV10": [5.3, 5.2, 5.2], "rev-vdW-DF2": [5.3, 5.2, 5.0], "optB88-vdW": [5.3, 5.2, 4.9], "spread": [0.0, 0.0, 0.3]}, "other_reactions": [{"equation": "Si(nPr)(OMe)₃ → Si(nPr)(OMe)₂* + OMe*", "doubts": ["Some of these results are doubtful; see the notes after them."], "r²SCAN+rVV10": {"top_eV": -2.22, "reaction_energy_eV": -3.01}, "notes_on_the_results": {"doubts": ["Another proposed path, which might be lower, came to nothing in DFT.", "Its reaction energy is that of a lower form of the product, to which no way was calculated."]}}], "notes_on_the_results": {"doubts": ["The bound molecule has a bond far longer than in the gas (Si–O, by 22%), so it's only loosely called whole."]}}, "AlN": {"cell": "1.00 nm², 144 atoms before the gas, 1×1 k-points and 540 eV", "whole_molecule": {"held_by": "no bond or hydrogen bond, going by distances", "shortest_distances_Å": {"its O to the face's H": 2.36}, "bader_charge_of_the_bound_molecule_e": -0.02, "binding_energy_eV": {"r²SCAN+rVV10": -0.82, "rev-vdW-DF2": -0.72, "optB88-vdW": -0.99, "HSE06-D3(BJ)": -0.8, "ωB97M-V": -0.91, "spread": "0.27 eV (33%)"}, "vibrations": "calculated", "desorption": {"log10_prefactor_per_second_at_400_C": 18.0, "log10_rate_constant_per_second": {"r²SCAN+rVV10": [11.3, 12.8, "at once"], "rev-vdW-DF2": [12.2, "at once", "at once"], "optB88-vdW": [9.6, 11.5, 12.7], "HSE06-D3(BJ)": [11.5, 12.9, "at once"], "ωB97M-V": [10.4, 12.1, 13.2], "spread": [2.6, null, null]}}}, "fastest_reaction_by_r²SCAN+rVV10_at_400_C": {"equation": "N–H* + Si(nPr)(OMe)₃ → N–Si(nPr)(OMe)₂* + MeOH", "doubts": ["Some of these results are doubtful; see the notes after them."], "sort": "exchange of its OMe with the face's N–H", "lengths_at_its_top_Å": {"N–H, parting": 1.02, "Si–O, parting": 1.68, "H–O, forming": 1.99, "Si–N, forming": 2.38}, "barrier_eV": {"r²SCAN+rVV10": 2.04, "rev-vdW-DF2": 2.01, "optB88-vdW": 2.07, "HSE06-D3(BJ)": 2.1, "ωB97M-V": 2.13, "spread": "0.12 eV (6%)"}, "top_eV": {"r²SCAN+rVV10": 1.21, "rev-vdW-DF2": 1.29, "optB88-vdW": 1.07, "HSE06-D3(BJ)": 1.29, "ωB97M-V": 1.22, "spread": "0.22 eV (18%)"}, "reaction_energy_with_the_by_product_in_the_gas_eV": {"r²SCAN+rVV10": 0.71, "rev-vdW-DF2": 0.78, "optB88-vdW": 0.63, "HSE06-D3(BJ)": 0.6, "ωB97M-V": 0.61, "spread": "0.18 eV (25%)"}, "the_same_with_the_product_settled_to_a_lower_form_which_the_rates_do_not_use_eV": {"r²SCAN+rVV10": 0.5, "rev-vdW-DF2": 0.55, "optB88-vdW": 0.39, "HSE06-D3(BJ)": 0.37, "ωB97M-V": 0.38, "spread": "0.18 eV (36%)"}, "desorption_barrier_of_the_by_product_eV": {"r²SCAN+rVV10": 0.47, "rev-vdW-DF2": 0.37, "optB88-vdW": 0.48, "HSE06-D3(BJ)": 0.37, "ωB97M-V": 0.45, "spread": "0.11 eV (23%)"}, "vibrations": "calculated", "log10_prefactor_per_second_at_400_C": 8.9, "notes_on_the_results": {"doubts": ["An approximate top stands in for its transition state, so its rate is rough.", "Its saddle is DFT's version of a proposed path's top, and wasn't joined to the reactants and the product, so a higher one may lie on the way."]}}, "log10_rate_of_the_fastest_reaction_per_site_per_second": {"r²SCAN+rVV10": [-16.4, -13.7, -11.9], "rev-vdW-DF2": [-17.2, -14.3, -12.4], "optB88-vdW": [-15.1, -12.7, -11.1], "HSE06-D3(BJ)": [-17.2, -14.3, -12.5], "ωB97M-V": [-16.5, -13.7, -12.0], "spread": [2.1, 1.6, 1.4]}}}, "inhibitor_layers": {"Mo(110)": {"form": "a layer of SiC₅H₁₃O₂ and CH₂O from Si(nPr)(OMe)₃, held by Si–Mo and O–Mo bonds (Si(nPr)(OMe)₃ → SiC₅H₁₃O₂* + CH₂O* + ½ H₂)", "doubts": ["Some of these results are doubtful; see the notes after them."], "molecules_in_the_cell": 3, "molecules_per_nm2": 2.0, "height_Å": 6.0, "bonds_to_the_face_of_its_largest_fragment": {"Si–Mo": {"for_each_molecule": 1.0, "mean_Å": 2.5}, "O–Mo": {"for_each_molecule": 1.7, "mean_Å": 2.25}}, "share_of_the_face_hidden_from_above": 0.97, "widest_opening_from_above_Å": 0.8, "widest_opening_with_one_missing_Å": 4.0, "energy_of_adding_the_first_eV": {"r²SCAN+rVV10": -2.9, "rev-vdW-DF2": -2.66, "optB88-vdW": -2.62, "spread": "0.28 eV (10%)"}, "loss_by_heat": {"equation": "C₅H₁₃O₂Si* → C₃H₇* + C₂H₆O₂Si*", "doubts": ["Some of these results are doubtful; see the notes after them."], "top_eV": {"r²SCAN+rVV10": 0.88, "rev-vdW-DF2": 0.86, "optB88-vdW": 0.97, "spread": "0.11 eV (12%)"}, "reaction_energy_eV": {"r²SCAN+rVV10": 0.28, "rev-vdW-DF2": 0.32, "optB88-vdW": 0.47, "spread": "0.19 eV (68%)"}, "vibrations": "calculated and estimated", "log10_rate_of_crossing_its_top_per_molecule_per_second": {"r²SCAN+rVV10": [5.1, 6.9, 8.1], "rev-vdW-DF2": [5.3, 7.1, 8.2], "optB88-vdW": [6.2, 7.5]}, "notes_on_the_results": {"doubts": ["By r²SCAN+rVV10 at 400 °C its product mostly falls back, so its rate of crossing is an upper limit on its decomposing by this path.", "A stretch of its way has no located saddle, and a higher one may lie there.", "In C₅H₁₃O₂Si* → C₃H₇* + C₂H₆O₂Si* nothing was followed to the gas. Its products lie where the path ended, which may be far above their lowest places. So the molecule may decompose nearly as fast as it crosses that top.", "Its molecules also rest on the face by a fully bonded N, O or S. Scissions at that atom weren't searched, so the layer may go far sooner than this."]}}, "loss_by_H₂": {"equation": "C₅H₁₃O₂Si* + H₂ → C₅H₁₄O₂Si + H*", "doubts": ["An estimate of a top's vibrations is raised by 0.07 eV at 500 K, which is the median excess of the calculated ones in like losses.", "Some of these results are doubtful; see the notes after them."], "top_eV": {"r²SCAN+rVV10": 0.94, "rev-vdW-DF2": 0.93, "optB88-vdW": 0.92, "spread": "0.02 eV (2%)"}, "reaction_energy_with_the_by_product_in_the_gas_eV": {"r²SCAN+rVV10": 1.07, "rev-vdW-DF2": 1.0, "optB88-vdW": 1.25, "spread": "0.25 eV (23%)"}, "vibrations": "calculated and estimated", "log10_rate_per_molecule_per_second": {"r²SCAN+rVV10": [-6.3, -3.9, -2.4], "rev-vdW-DF2": [-6.1, -3.8, -2.3], "optB88-vdW": [-6.0, -3.7, -2.2], "spread": [0.3, 0.2, 0.2]}, "notes_on_the_results": {"doubts": ["Its top has no imaginary vibration among the atoms that were moved, so it's very flat, or needs more of the face to move.", "Its saddle is very loose, or another motion's.", "A path with a saddle 1.15 eV lower was passed over, for its poorer product or its other stages.", "The layer is crowded, in that its weakest molecule gains 1.0 eV less than a lone one in r²SCAN+rVV10. Any one molecule's loss can relieve that, so a fast loss may only thin the layer."]}}, "notes_on_the_results": {"doubts": ["A lone molecule's first product reacted further as DFT relaxed it, and the layer is of what it became. In a crowded layer that might not happen.", "The program warned of the cell with 4 molecules (density in vacuum)."]}}, "AlN": {"no_layer": "No layer was built, since by r²SCAN+rVV10 the whole molecule leaves within a second even at 100 °C, and no reaction that was found would leave a lasting product within an hour at 1 kPa and up to 400 °C."}}, "precursor_on_a_full_layer": {"Mo(110)": {"note": "These take the layer as given, though r²SCAN+rVV10 doesn't show it to stay at 250 or 400 or 550 °C.", "cell": "1.54 nm², with 163 atoms in the slab and its layer, 2×2 k-points and a cutoff of 540 eV", "doubts": ["Some of these results are doubtful; see the notes after them."], "not_searched": ["No further reaction was searched, since in the learned potential the precursor reacts freely with the face itself."], "whole_molecule": {"held_by": "the charge that it has traded with the surface, with no bond or hydrogen bond, going by distances", "shortest_distances_Å": {"its Cl to an inhibitor's C": 3.07}, "height_of_its_Mo_above_the_undisturbed_layer's_highest_heavy_atom_Å": 1.0, "bader_charge_of_the_bound_molecule_e": -0.87, "binding_energy_eV": {"r²SCAN+rVV10": -2.21, "rev-vdW-DF2": -1.77, "optB88-vdW": -2.07, "spread": "0.44 eV (20%)"}, "vibrations": "estimated", "desorption": {"log10_prefactor_per_second_at_400_C": 16.8, "log10_rate_constant_per_second": {"r²SCAN+rVV10": [-3.1, 1.4, 4.2], "rev-vdW-DF2": [1.1, 4.7, 6.9], "optB88-vdW": [-1.7, 2.4, 5.0], "spread": [4.2, 3.3, 2.7]}}}, "fastest_reaction_by_r²SCAN+rVV10_at_400_C": {"equation": "MoCl₅ → MoCl₄* + Cl*", "doubts": ["Some of these results are doubtful; see the notes after them."], "sort": "scission of its Mo–Cl bond", "reaction_energy_eV": {"r²SCAN+rVV10": -4.13, "rev-vdW-DF2": -3.59, "optB88-vdW": -3.53, "spread": "0.60 eV (15%)"}, "vibrations": "from the clean face and estimated", "notes_on_the_results": {"doubts": ["No barrier was found on the path to its product, so its rate is an upper limit.", "That nothing hinders its way from the gas is the learned potential's finding alone.", "The search moved inhibitors by up to 2.9 Å across the face, and the energies include that. No barrier to those moves was calculated, so the layer may block more than this shows."]}}, "log10_rate_of_the_fastest_reaction_per_site_per_second": {"r²SCAN+rVV10": [4.1, 4.1, 4.0], "rev-vdW-DF2": [4.1, 4.1, 4.0], "optB88-vdW": [4.1, 4.1, 4.0], "spread": [0.0, 0.0, 0.0]}, "notes_on_the_results": {"doubts": ["The bound precursor is partly or wholly an ion, with no bond to the face or the layer. Such ions repel, so this binding holds only for about one to a cell, and doesn't show that they would fill the sites. No hybrid checked that transfer of charge, which semilocal functionals tend to overstate."]}}}, "precursor_on_a_layer_with_one_molecule_missing": {"Mo(110)": {"note": "These take the layer as given, though r²SCAN+rVV10 doesn't show it to stay at 250 or 400 or 550 °C.", "cell": "1.54 nm², with 138 atoms in the slab and its layer, 2×2 k-points and a cutoff of 540 eV", "doubts": ["Some of these results are doubtful; see the notes after them."], "not_searched": ["No further reaction was searched, since in the learned potential the precursor reacts freely with the face itself."], "whole_molecule": {"held_by": "bonding of its Mo to the face's Mo and bonding of its Cl to the face's Mo", "shortest_distances_Å": {"its Mo to the face's Mo": 2.53}, "bader_charge_of_the_bound_molecule_e": -2.09, "binding_energy_eV": {"r²SCAN+rVV10": -7.05, "rev-vdW-DF2": -6.55, "optB88-vdW": -6.53, "spread": "0.52 eV (7%)"}, "vibrations": "estimated", "desorption": {"log10_prefactor_per_second_at_400_C": 18.1, "log10_rate_constant_per_second": {"r²SCAN+rVV10": [-48.5, -33.7, -24.3], "rev-vdW-DF2": [-43.8, -30.0, -21.2], "optB88-vdW": [-43.6, -29.8, -21.1], "spread": [4.9, 3.9]}}}, "fastest_reaction_by_r²SCAN+rVV10_at_400_C": {"equation": "MoCl₅ → its products* (Mo–Cl parted)", "doubts": ["Some of these results are doubtful; see the notes after them."], "sort": "the reaction of a pose as DFT relaxed it", "reaction_energy_eV": {"r²SCAN+rVV10": -7.41, "rev-vdW-DF2": -6.87, "optB88-vdW": -6.8, "spread": "0.61 eV (8%)"}, "vibrations": "estimated", "notes_on_the_results": {"doubts": ["No barrier was found on the path to its product, so its rate is an upper limit.", "That nothing hinders its way from the gas is the learned potential's finding alone."]}}, "log10_rate_of_the_fastest_reaction_per_site_per_second": {"r²SCAN+rVV10": [4.1, 4.1, 4.0], "rev-vdW-DF2": [4.1, 4.1, 4.0], "optB88-vdW": [4.1, 4.1, 4.0], "spread": [0.0, 0.0, 0.0]}, "other_reactions": [{"equation": "MoCl₅ → MoCl₄* + Cl*", "r²SCAN+rVV10": {"top_eV": -6.91, "reaction_energy_eV": -7.22}, "notes_on_the_results": {"doubts": ["At 400 °C its product mostly falls back."]}}], "notes_on_the_results": {"doubts": ["The search took the layer to a lower form. Relaxed alone in r²SCAN+rVV10, it lies 0.23 eV lower for the bound precursor, and that energy counts from it. No barrier to the layer's change was calculated."]}}}, "comparison": {"about": "These are calculated steps on ideal slabs, and no forecast of whether or where a film grows, even where the methods agree. A rule that we built on such steps called 22 of 50 published cases of selective deposition rightly (44%), where always saying “no selectivity” gets 25. What follows comes from the same states as the rates above. The precursor's uptake is how often an empty site gains it for at least a second. Where the bound molecule stays that long, every collision is assumed to count, less any that a calculated saddle before that state turns back. Otherwise it's the collisions times the chance of its likeliest reaction that leaves its central atom there. It has a range where a product can fall back or carry that atom off, or where the whole molecule, if it ignored its neighbours, would fill most sites but leaves within a second, as the further step that uses that state up takes a second or no time. Where r²SCAN+rVV10 has a by-product leave within that second, its calculated exit is the further step, and gives no range. By our own criterion the inhibitor stays where a lone molecule takes the layer's form within 100 s at 100 Pa, and then can't return to the gas within a second. A form that loses an H to a metal, or an acidic one to a bare metallic nitride's N or a metal's adsorbed O (whose hop to the metal is assumed), stays instead unless it's over 0.2 eV uphill in free energy, with that H adsorbed or gone as H₂ at 0.1 Pa, and always where we lack the H's energy. The layer is then taken to be complete, unless heat removes one of its molecules, or takes one over the top of a scission on a metal (other than a β hydrogen's), within a second, which may only thin it, and the precursor then has no rate. Nor has it where a form that wouldn't last crosses such a top, or loses one of two fragments other than H, sooner than it returns to the gas. Otherwise, where no form stays the surface is taken to be clean, though a few molecules may still break there, and where only another form does, whose layer wasn't calculated, the precursor has no rate. A layer is full by our own cut-off on what a further molecule gains, and a missing molecule's site is as it was before the inhibitor came. Further bonds, cross-links and reactions of a molecule's leftover ligands are left out, and only a few sorts of loss were searched. A form that has given off a by-product is assumed not to return, though on a hydroxylated oxide it might, by taking a neighbouring OH's proton.", "the_inhibitor's_fate": {"Mo(110)": {"note": "These leave out a possible way of decomposing, which wasn't searched.", "r²SCAN+rVV10": ["thins or decomposes", "thins or decomposes", "thins or decomposes"], "rev-vdW-DF2": ["thins or decomposes", "thins or decomposes", "thins or decomposes"], "optB88-vdW": ["thins or decomposes", "thins or decomposes", "thins or decomposes"]}, "AlN": {"r²SCAN+rVV10": ["reacts too slowly to stay", "reacts too slowly to stay", "reacts too slowly to stay"], "rev-vdW-DF2": ["reacts too slowly to stay", "reacts too slowly to stay", "reacts too slowly to stay"], "optB88-vdW": ["reacts too slowly to stay", "reacts too slowly to stay", "reacts too slowly to stay"], "HSE06-D3(BJ)": ["reacts too slowly to stay", "reacts too slowly to stay", "reacts too slowly to stay"], "ωB97M-V": ["reacts too slowly to stay", "reacts too slowly to stay", "reacts too slowly to stay"]}}, "log10_of_the_precursor's_uptake_on_Mo(110)_over_that_on_AlN": {"without the inhibitor": {"r²SCAN+rVV10": [3.8], "rev-vdW-DF2": [4.6, 4.7, 4.7], "optB88-vdW": [2.9, 3.4]}}, "at_400_C": {"the inhibitor": "By r²SCAN+rVV10, on Mo(110) the inhibitor thins or decomposes, and on AlN it reacts too slowly to stay. On Mo(110) heat breaks up a better-held molecule of the layer in very roughly 10^-7 s (C₅H₁₃O₂Si* → C₃H₇* + C₂H₆O₂Si*, +0.3 eV), though its fragments may rejoin. What that leaves can differ from the calculated gap. On Mo(110) the layer is of what a lone molecule went on to become (Si(nPr)(OMe)₃ → SiC₅H₁₃O₂* + CH₂O* + ½ H₂) after scission of one of its C–H bonds, which might not happen in a crowd.", "without the inhibitor": "By r²SCAN+rVV10, on Mo(110) the precursor binds by 6.8 eV and stays, and is assumed to be taken up at every collision, which is an upper limit, as any barrier on its way in is left out. On AlN the precursor is taken up by reacting (N–H* + MoCl₅ → N–MoCl₄* + HCl), at about 10^1 s⁻¹. On AlN that reaction may have an easier way than the one that is given, so the rate may be too low. Its calculated uptake is at least tenfold faster on Mo(110) by all 3 methods. It's over 1 s⁻¹ on both by r²SCAN+rVV10 and optB88-vdW."}}, "run_times": {"about": "Measured hours of all the calculations that this pair draws on, most of which other records share. A card is a GPU.", "programs": ["dft", "dft", "PET-MAD-S 1.6.0", "simple-dftd3 1.7"], "r²SCAN+rVV10": {"core_hours": 1998.92, "card_hours": 0.33}, "rev-vdW-DF2": {"core_hours": 175.93}, "optB88-vdW": {"core_hours": 154.4}, "HSE06-D3(BJ)": {"core_hours": 11.01, "card_hours": 0.08}, "ωB97M-V": {"core_hours": 22.8, "card_hours": 0.02}, "searches, and other runs": {"core_hours": 362.44, "card_hours": 0.21}}}